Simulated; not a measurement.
{"step": "MoHCp2* → MoH(Cp)* + (Cp)*", "abbreviations": {"Cp": "cyclopentadienyl, C5H5"}, "face": "Mo₅Si₃(110)", "about": "Part of a network of reactions for the thermal atomic layer deposition of Mo5Si3 on itself. The slab was cut from the crystal at rev-vdW-DF2's lattice (a = 9.661, c = 4.905 Å), and is 6.8 Å thick, with its lowest 39% of atoms held and Si outermost. In rev-vdW-DF2 it had the lowest surface energy of 18 endings of 3 low-index faces that aren't polar, each in its smallest cell, at chemical potentials midway between those of the film's equilibria with its two neighbouring solids. In rev-vdW-DF2's tests of this slab with Cl, CO and an adatom, a finer k-mesh than the energies' moved an energy of adsorption by up to 0.01 eV (0.7%), a wider cell (where the site was the same) by 0.010 eV (0.5%), and more held layers by 0.11 eV (5.8%), where the percentages are of those energies' mean size.", "method": "Plane-wave PAW DFT in our DFT code. rev-vdW-DF2 made the structures and vibrations, from starts that learned potentials proposed, and r²SCAN+rVV10, optB88-vdW and RPBE are single points on those structures. optB88-vdW is close kin to rev-vdW-DF2, so their agreement shows little, and RPBE has no dispersion, so it binds large fragments too weakly. A star marks what is adsorbed. Each fragment is alone in its cell on a clean face, where a film that grows is crowded and rough. Energies are electronic, with no zero-point energy unless they say so. The slab is Mo50Si40, with its lowest 35 atoms held, in a cell of 1.68 nm² by 25 Å, with a dipole correction. Its k-mesh is 2×2 shifted for structures and 3×3 shifted for energies, which are extrapolated from a Gaussian smearing of 0.2 eV. Each energy had a search for lower electronic states. rev-vdW-DF2's also tested for a magnet, and the other methods have spin only where it found one. Wavenumbers are with the slab held still, so by the reduced mass the stretch of a bond to one of its atoms is too low, by up to about half where that atom is much the lighter. Reactants and products are each at their lowest found, and apart, from runs that aren't among those timed here. Atoms count as bonded within 1.22 times the sum of their covalent radii plus 0.1 Å, and hollows of different stacking aren't told apart.", "search": "The learned potential PET-MAD began 32 scans, and refined the lowest, which it also tried at 24 other places. Another learned potential climbed from 32 copies of the lowest tops. A second search began from a low pose of MoHCp2* that DFT had relaxed. DFT tried 2 of the lowest paths, and a lower one may exist. Moves between sites and conformers are taken to be faster than the step. One calculator jumped between all these structures, which is the likely cause of any warning on its trajectory's energy.", "known_errors": ["Against 15 barriers of small molecules on Ru, Rh, Ir and NiAl, derived from measurements (three are those of functionals that match molecular beams, one of them RPBE), the mean absolute error was 0.41 eV (46% of the mean size) in rev-vdW-DF2, 0.50 (55%) in r²SCAN+rVV10, 0.35 (39%) in optB88-vdW and 0.16 (18%) in RPBE. On average rev-vdW-DF2 put the 7 from the gas 0.56 eV (77%) too low, the 5 splittings on the surface 0.29 eV (31%) too low and the 3 recombinations 0.28 eV (22%) too high. In rev-vdW-DF2, 29 differences between them of over 0.2 eV (0.87 on average) were 58% off, and 86% had the right sign. So rev-vdW-DF2 missed our pass mark (0.2 eV and 25%, with differences under 50% off and 85% right in sign). RPBE met it. Trends between faces are barely tested. No measured case had a halogen, a precursor or a large ligand, or was on Mo or a silicide.", "In all 26 whole reactions that were checked against tabulated enthalpies (of metal halides, carbonyls and RuO₄), all four methods put the way from the gaseous precursor to the film too far uphill, by a mean 1.6 to 1.9 eV a molecule (47% to 57% of the mean size). Their spread doesn't show this error, and how it's shared among the steps is unknown.", "A random 162 steps were searched again on PET-MAD alone, about three times as hard and from another seed. In rev-vdW-DF2 its top was over 0.1 eV lower (about 14% of a typical barrier) in 24, and that much higher in 11. Only 10 of the lower ones were converged saddles that lead to the products, and those were at most 0.5 eV lower.", "As a test of the program alone, VASP made r²SCAN+rVV10 single points on the same structures for 1099 steps of smaller fragments without spin. Its barriers differed from our DFT code's by a mean 0.004 eV (0.6% of their mean size), and by at most 0.03."], "outcome": "The top is a saddle that was converged on DFT's forces, with a negative curvature along its mode. DFT relaxations from its two sides gave the structures before and after it. Those could stop at 0.05 eV/Å, so either may be a shelf and no true minimum.", "top_above_the_reactants_eV": {"rev-vdW-DF2": 0.49, "r²SCAN+rVV10": 0.54, "optB88-vdW": 0.44, "RPBE": 0.55, "range": "0.11 eV, 22% of their mean size (0.10 eV without RPBE)"}, "reaction_energy_eV": {"rev-vdW-DF2": -0.97, "r²SCAN+rVV10": -0.98, "optB88-vdW": -0.98, "RPBE": -1.0, "range": "0.03 eV, 3% of their mean size (0.01 eV without RPBE)", "signs": "agree"}, "rates": {"about": "By transition-state theory, at kT/h over the highest in free energy of the top and the two sides, with no tunnelling, diffusion or count of equivalent paths. Where two fragments meet, a constant is per site, and is to be multiplied by both coverages. The adsorbate's atoms vibrate harmonically on a rigid slab, with imaginary modes and those under 50 cm⁻¹ raised to that, which understates the entropy of what is loosely bound.", "°C": [200, 300, 400], "forward": {"rev-vdW-DF2_zero_point_change_to_the_top_eV": -0.02, "rev-vdW-DF2_prefactor_over_the_top_at_300_°C_per_s": "5.5e+12", "log10_rate_constant_per_s": {"rev-vdW-DF2": [7.7, 8.6, 9.3], "r²SCAN+rVV10": [7.1, 8.2, 8.9], "optB88-vdW": [8.2, 9.0, 9.6], "RPBE": [7.0, 8.1, 8.8], "range": [1.2, 0.9, 0.8], "range_without_RPBE": [1.1, 0.8, 0.7]}}, "backward": {"rev-vdW-DF2_zero_point_change_to_the_top_eV": 0.0, "rev-vdW-DF2_prefactor_over_the_top_at_300_°C_per_s": "4.1e+12", "log10_rate_constant_per_s": {"rev-vdW-DF2": [-2.9, -0.2, 1.7], "r²SCAN+rVV10": [-3.6, -0.8, 1.2], "optB88-vdW": [-2.6, 0.1, 2.0], "RPBE": [-4.0, -1.0, 1.0], "range": [1.4, 1.1, 1.0], "range_without_RPBE": [1.0, 0.9, 0.8]}}}, "in_rev-vdW-DF2": {"apart": {"MoHCp2*": "Mo to 1 Mo and 2 Si; C to 2 Mo; H to 1 Mo", "MoH(Cp)*": "Mo to 3 Mo and 3 Si; H to 1 Mo", "(Cp)*": "C to 1 Si (×2); C to 1 Mo"}, "along_the_path": {"before": {"eV_against_the_top_on_the_structures_mesh": -0.06, "parting_Mo1–C12_Å": 2.47, "bonded": "Mo to 3 Mo and 3 Si; C to 1 Si (×2); H to 1 Mo"}, "top": {"eV_against_the_top_on_the_structures_mesh": 0.0, "parting_Mo1–C12_Å": 2.89, "bonded": "Mo to 3 Mo and 3 Si; C to 1 Si (×2); H to 1 Mo"}, "after": {"eV_against_the_top_on_the_structures_mesh": -0.75, "parting_Mo1–C12_Å": 4.67, "bonded": "Mo to 3 Mo and 3 Si; C to 1 Si; H to 1 Mo"}}, "at_the_top": {"bonds_to_the_slab_Å": {"Mo1–Si(s)": [2.49, 2.54, 2.71], "Mo1–Mo(s)": [3.17, 3.17, 3.23], "C18–Si(s)": [2.0], "C20–Si(s)": [2.01], "H22–Mo(s)": [1.95]}, "own_bonds_Å": {"Mo1–C2": 2.34, "Mo1–C4": 2.36, "C2–C4": 1.43, "Mo1–C6": 2.39, "C4–C6": 1.42, "Mo1–C8": 2.34, "C6–C8": 1.42, "Mo1–C10": 2.32, "C2–C10": 1.43, "C8–C10": 1.42, "C12–C14": 1.43, "C14–C16": 1.37, "C16–C18": 1.47, "C12–C20": 1.47, "C18–C20": 1.51, "Mo1–H22": 1.85}, "bader_charge_e": -0.81, "bader_charges_e": {"Mo1": 0.77, "C2": -0.15, "C4": -0.13, "C6": -0.1, "C8": -0.12, "C10": -0.13, "C12": -0.11, "C14": -0.01, "C16": -0.03, "C18": -0.48, "C20": -0.48}, "work_function_eV": {"clean": 4.94, "with_it": 4.07}, "d_band_centre_of_the_bonded_atoms_when_clean_eV": -0.35, "largest_move_of_a_slab_atom_Å": 0.22, "wavenumbers_cm-1": "121i 65 79 91 121 136 148 158 178 204 239 294 326 330 336 518 548 573 578 619 684 752 775 780 797 804 812 821 830 856 870 897 917 918 937 977 987 1005 1034 1041 1055 1069 1081 1104 1116 1213 1226 1235 1244 1310 1346 1365 1370 1408 1416 1484 2991 3028 3105 3106 3113 3130 3140 3144 3147 3173", "structure_Å": "Mo1 0.00 0.00 1.07; C2 -0.90 -1.96 1.98; H3 -1.55 -2.66 1.47; C4 -1.33 -0.88 2.81; H5 -2.37 -0.58 2.97; C6 -0.18 -0.33 3.43; H7 -0.20 0.45 4.19; C8 0.97 -1.01 2.95; H9 2.00 -0.81 3.22; C10 0.53 -2.03 2.06; H11 1.17 -2.77 1.58; C12 0.21 2.38 2.70; H13 -0.75 2.05 3.09; C14 1.48 2.21 3.33; H15 1.74 1.43 4.04; C16 2.36 3.15 2.87; H17 3.41 3.23 3.15; C18 1.71 4.01 1.88; H19 1.87 5.09 1.98; C20 0.28 3.55 1.82; H21 -0.50 4.31 1.89; H22 1.76 0.57 0.90; Mo(s) -0.44 0.92 -1.99; Si(s) 0.72 -1.24 -0.96; Mo(s) 2.18 1.17 -0.91; Mo(s) -2.06 -1.20 -1.03; Si(s) 0.03 2.53 0.10; Si(s) -2.02 1.23 0.14; Si(s) 2.33 3.62 0.01"}}, "notes": ["Whatever has over nine atoms other than H is in a wider cell than the rest. Each energy is taken against its own cell's clean slab."], "run_times": ["a search for a fragment's poses with the learned potential PET-MAD (112 atoms): 2,040 s on 16 vCPUs (Intel Xeon).", "a search for a step's saddles with the learned potential PET-MAD, 2 runs (112 atoms): 1,846 to 2,324 s each on 16 vCPUs (AMD EPYC).", "rev-vdW-DF2 search for a saddle and its ends in our DFT code, with the learned potential PET-MAD choosing the steps, 3 runs (112 atoms): 805 to 1,488 s each on 16 vCPUs (Intel Xeon).", "rev-vdW-DF2 relaxation of a slab in our DFT code (90 atoms): 49 s on 16 vCPUs (AMD EPYC).", "rev-vdW-DF2 single point on a slab in our DFT code, with a search for lower electronic states, 3 runs (90 to 112 atoms): 79 to 846 s each on 16 vCPUs (AMD EPYC, Intel Xeon).", "r²SCAN+rVV10 single point on a slab in our DFT code, with a search for lower electronic states, 2 runs (90 to 112 atoms): 182 to 283 s each on 16 vCPUs (AMD EPYC).", "optB88-vdW single point on a slab in our DFT code, with a search for lower electronic states, 2 runs (90 to 112 atoms): 76 to 248 s each on 16 vCPUs (AMD EPYC, Intel Xeon).", "RPBE single point on a slab in our DFT code, with a search for lower electronic states, 2 runs (90 to 112 atoms): 83 to 86 s each on 16 vCPUs (AMD EPYC).", "searches for saddles and their ends with a learned potential, and not DFT (112 atoms): 39 s on one shared H100.", "rev-vdW-DF2 force constants of an adsorbate by finite differences in our DFT code, 4 runs (112 atoms): 830 to 2,042 s each on 16 vCPUs (AMD EPYC, Intel Xeon)."]}